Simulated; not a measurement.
{"formula": "LaGdO2I2", "space_group": "P4mm", "property": "relaxed structure and formation energy", "method": {"name": "r²SCAN+rVV10", "program": "dft", "known_error": "On layered crystals in our tests, it missed measured formation enthalpies by 0.08 eV per atom and volumes by 1.9% on average. Its competing phases and elements may have used any of our builds. Put on one zero, their energies agreed within 0.13 meV per atom in nine of ten, but about one magnetic run in fifty ended in another state."}, "notes": ["A learned potential took the relaxation's first steps, and DFT finished it. No distortion of lower symmetry was looked for, except any that an order of spins or orbitals brings, so the crystal may be unstable against one.", "The values with spin–orbit coupling rest on a further run, with no atom moved and the spins started along c. All the others leave it out.", "The hull is built from a list of measured and predicted phases of these elements, in the same method. Most of those were relaxed by a learned potential and then loosely by DFT, which in a few left the potential's cell as it was.", "A label such as I1 counts that element's sites, in the structure's order.", "Our list of phases has no other structure of this formula, so none was compared.", "Its gap is called direct or indirect in the zone of the magnetic cell, which is twice as large as the crystal's primitive cell and folds its bands.", "The gap in r²SCAN+rVV10 is typically 20 to 30% too narrow, by our tests.", "With spin–orbit coupling a gap in r²SCAN+rVV10 is usually too narrow, so it needn't be nearer the real one than the gap without.", "r²SCAN+rVV10 can choose the wrong magnetic order, or give one to a crystal that really has none."], "structure": {"cell": {"a": 4.054, "c": 9.202}, "sites": [["La", "1a", 0, 0, 0], ["Gd", "1b", 0.5, 0.5, 0.2514], ["O", "2c", 0.5, 0, 0.1334], ["I", "1a", 0, 0, 0.4533], ["I", "1b", 0.5, 0.5, 0.7931]], "relaxed_in": "r²SCAN+rVV10", "before_relaxation": {"source": "a calculated one from the Open Quantum Materials Database", "space_group": "P4mm", "cell": {"a": 4.05, "c": 9.271}, "sites": [["La", "1a", 0, 0, 0], ["Gd", "1b", 0.5, 0.5, 0.2496], ["O", "2c", 0.5, 0, 0.1327], ["I", "1a", 0, 0, 0.4531], ["I", "1b", 0.5, 0.5, 0.7926]]}}, "values": {"formation_energy_eV_per_atom": -3.036, "energy_above_hull_meV_per_atom": 13, "cohesive_energy_eV_per_atom": 5.89, "band_gap_eV": 3.59, "gap_is_direct": false, "least_direct_gap_eV": 3.6, "density_g_per_cm3": 6.39, "volume_Å3_per_atom": 25.21, "magnetic_order": "antiferromagnetic", "kind_of_order_is_decided_in_this_method": true, "net_moment_μB_per_formula_unit": 0.0, "formation_energy_with_spin_orbit_eV_per_atom": -3.027, "band_gap_with_spin_orbit_eV": 3.22, "dimensions_of_bonding": 2, "is_polar": true, "nearest_neighbours_Å": {"Gd–O": 2.3, "La–O": 2.37, "Gd–I": 3.42, "La–I": 3.44}, "neighbours": {"La": "4 O at 2.37 Å and 4 I at 3.44 Å [LaO₄I₄ square antiprism; 1 more I at 4.17 Å]", "Gd": "4 O at 2.30 Å and 4 I at 3.42 Å [GdO₄I₄ square antiprism; 1 more I at 4.22 Å]", "O": "2 Gd at 2.30 Å and 2 La at 2.37 Å", "I1": "4 Gd at 3.42 Å", "I2": "4 La at 3.44 Å"}, "shortest_distances_of_other_pairs_Å": {"La–Gd": 3.68}, "lowest_mixture_of_other_formulas": [{"formula": "GdOI", "space_group": "P4/nmm", "share_of_atoms": 0.5, "formation_energy_eV_per_atom": -2.996, "structure_is_by_analogy": true}, {"formula": "LaOI", "space_group": "P4/nmm", "share_of_atoms": 0.5, "formation_energy_eV_per_atom": -3.103, "structure_is_from": "the Materials Project"}], "energy_above_that_mixture_meV_per_atom": 13}, "notes_on_the_results": {"notes": ["Through its 4 O and 4 I, La shares faces with 4 La, edges with 4 Gd, and corners with 4 La. Through its 4 O and 4 I, Gd shares faces with 4 Gd, edges with 4 La, and corners with 4 Gd.", "The strongest bonds, judged by their lengths, form layers, and the shortest contact between those is I–I at 4.24 Å.", "The formation energy is relative to double hcp La, ferromagnetic hcp Gd, O₂ molecules and solid I₂."]}, "run_times": {"relaxation_and_ground_state": ["The learned potential PET-OMat, first guess at the structure, which DFT may not use (6 atoms): 8 s on 4 vCPUs (AMD EPYC).", "r²SCAN+rVV10 single point, 7 runs (spin-polarised): from 18 s (6 atoms, 64 k-points) to 28 s (12 atoms, 32 k-points, light settings) on 4 vCPUs (Intel Xeon), summing to 2.6 min.", "r²SCAN+rVV10 relaxation (6 atoms, 64 k-points, spin-polarised, 7 steps): 50 s on 4 vCPUs (Intel Xeon).", "r²SCAN+rVV10 relaxation, 2 runs (spin-polarised, 2 steps): 16 s (6 atoms, 256 k-points) and 21 s (12 atoms, 128 k-points) on 16 vCPUs (Intel Xeon).", "r²SCAN+rVV10 single point with band energies, 3 runs (12 atoms, 128 k-points, spin-polarised): from 19 s (bands at 18 k-points) to 24 s (bands at 65 k-points) on 16 vCPUs, summing to 63 s.", "r²SCAN+rVV10 single point with band energies (12 atoms, 36 k-points, bands at 11 k-points, spin-polarised): 46 s on 4 vCPUs (Intel Xeon).", "r²SCAN+rVV10+SOC single point with band energies, 2 runs (12 atoms, 36 k-points): 28 s (bands at 11 k-points) and 36 s (with a search for the band edges over many further k-points) on 16 vCPUs (Intel Xeon).", "Together these used 61 vCPU-minutes."]}}